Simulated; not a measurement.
{"formula": "Sr4CaF10", "space_group": "I4/m", "property": "effective masses", "method": {"name": "r²SCAN without spin–orbit coupling or phonons, as the bare bands' conductivity masses, averaged over each edge's carriers at 300 K", "program": "The DFT code and BoltzTraP2 26.3.1", "known_error": "We have no test on bands as narrow as its holes', whose masses depend strongly on the functional, and whose real carriers often hop as small polarons, while in our tests the electrons' masses of 12 semiconductors were 8% off HSE06's."}, "notes": ["A carrier's mass is the harmonic mean over directions.", "The distance to the next band is the least at one k-point, among the states within 0.1 eV of the edge.", "Coordinates of k are in the reciprocal axes of the conventional cell.", "The remaining notes are on the crystal's structure and ground state.", "The gap of a halide in r²SCAN is typically 25 to 35% too narrow, by our tests."], "structure": {"cell": {"a": 9.046, "c": 5.725}, "sites": [["Sr", "8h", 0.2021, 0.3993, 0], ["Ca", "2a", 0, 0, 0], ["F", "4d", 0, 0.5, 0.25], ["F", "16i", 0.0975, 0.194, 0.2422]], "relaxed_in": "r²SCAN", "starting_structure": "a calculated one from the Alexandria database"}, "values": {"electron_mass_mₑ": 0.54, "electron_density_of_states_mass_mₑ": 0.54, "effective_density_of_conduction_states_at_300_K_per_cm3": 9.9e+18, "conduction_bottom_at": "Γ", "distance_to_the_next_conduction_band_eV": 1.26, "hole_mass_mₑ": 3.7, "hole_masses_by_direction_mₑ": {"in the ab plane": 4.3, "along c": 2.9}, "hole_density_of_states_mass_mₑ": 10, "effective_density_of_valence_states_at_300_K_per_cm3": 8e+20, "valence_top_at": "zone-boundary point k = (1, 0, 0)", "distance_to_the_next_valence_band_eV": 0.0}, "ground_state": {"method": "r²SCAN", "program": "dft", "energy_above_hull_meV_per_atom": 8, "magnetic_order": "none"}, "run_times": {"this_property": ["r²SCAN single point with band energies (15 atoms, 45 k-points, bands at 42 k-points): 17 s on 4 vCPUs (AMD EPYC).", "r²SCAN single point with band energies, 4 runs (15 atoms, 45 k-points): from 11 s (bands at 244 k-points) to 21 s (bands at 320 k-points) on 16 vCPUs (AMD EPYC), summing to 56 s.", "BoltzTraP2, band interpolation and Boltzmann transport (15 atoms, 14 bands, 519 irreducible k-points): 8 s on 4 vCPUs (AMD EPYC).", "Together these used 17 vCPU-minutes."]}}